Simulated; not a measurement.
{"formula": "Ca2B2O5", "space_group": "P2_12_12_1", "property": "quasiparticle band gap", "method": {"name": "G₀W₀ from r²SCAN, without phonons or spin–orbit coupling", "program": "dft", "known_error": "In our tests on 11 crystals to which it gave over 7 eV, G₀W₀ from r²SCAN missed the measured band gap by 0.45 eV on average and by up to 0.9, and was too wide in all five oxides and too narrow in three of four fluorides."}, "notes": ["Excitons absorb light below this gap: by some tens of meV in a covalent semiconductor, by up to several tenths of an eV in an oxide, and by 1 to 4 eV where molecular ions or separate groups, such as NO₂⁻ or VO₄³⁻, hold them.", "The DFT code gives the quasiparticle levels, and our own scripts extrapolate them in plane waves and k-points and interpolate them onto a denser mesh of k-points.", "Coordinates of k are in the reciprocal axes of the conventional cell."], "values": {"band_gap_eV": 7.83, "gap_type": "indirect", "valence_top_at": "zone-boundary point k = (0, 0.5, 0.5)", "conduction_bottom_at": "Γ", "least_direct_gap_eV": 7.93, "least_direct_gap_at": "Γ", "numerical_error_eV": 0.1, "quasiparticle_weight_at_valence_top": 0.8, "quasiparticle_weight_at_conduction_bottom": 0.87, "gap_between_the_same_states_in_r²SCAN_eV": 5.4, "gap_between_the_same_states_with_bare_exchange_eV": 15.0}, "structure": {"cell": {"a": 3.545, "b": 6.342, "c": 19.217}, "sites": [["Ca", "4a", 0.2045, 0.1988, 0.2893], ["Ca", "4a", 0.2027, 0.058, 0.5619], ["B", "4a", 0.1439, 0.4984, 0.5825], ["B", "4a", 0.1845, 0.2841, 0.8437], ["O", "4a", 0.0019, 0.2019, 0.9039], ["O", "4a", 0.1879, 0.5154, 0.3523], ["O", "4a", 0.2007, 0.4422, 0.5153], ["O", "4a", 0.2072, 0.3596, 0.635], ["O", "4a", 0.2094, 0.1745, 0.7832]], "relaxed_in": "r²SCAN", "starting_structure": "a measured one from the Crystallography Open Database"}, "ground_state": {"method": "r²SCAN", "program": "dft", "energy_above_hull_meV_per_atom": 0, "band_gap_eV": 5.4, "magnetic_order": "none"}, "notes_on_the_results": {"notes": ["On 15 k-points, with the screening and the empty bands cut off at 100 eV, G₀W₀'s gap is an unconverged 7.18 eV. Extrapolating the mesh, from 8 and 15 points, changes that by −0.01 eV. Extrapolating the basis, by runs with harder PAW files and cutoffs of up to 260 eV on a coarser mesh, and by a remainder that is fitted to higher cutoffs in small cells, changes it by +0.66 eV. An edge lies between the mesh's points, where the correction is interpolated. The numerical error is about ±0.10 eV, mostly from the basis.", "Leaving out phonons usually makes so wide a gap wider than the real one, but G₀W₀ itself can fall short here, and the two errors then partly cancel: against measured gaps with the phonons' narrowing removed, G₀W₀ from r²SCAN was 0.3 eV too narrow in MgO and 0.9 in LiF."]}, "run_times": {"this_property": ["G₀W₀@r²SCAN quasiparticle energies with their ground state, 3 runs (36 atoms): from 46 s (8 k-points, 1,093 bands, 100 eV screening cutoff) to 2.0 min (4 k-points, 2,191 bands, 165 eV screening cutoff) on 16 vCPUs (AMD EPYC), summing to 4.2 min.", "G₀W₀@r²SCAN quasiparticle energies with their ground state, 2 runs (36 atoms, 4 k-points): 83 s (1,093 bands, 100 eV screening cutoff) and 2.2 min (1,167 bands, 105 eV screening cutoff) on 4 vCPUs (AMD EPYC).", "G₀W₀@r²SCAN quasiparticle energies with their ground state (36 atoms, 4 k-points, 4,224 bands, 260 eV screening cutoff): 4.8 min on 60 vCPUs (Intel Xeon).", "r²SCAN single point with band energies (36 atoms, 24 k-points, bands at 7 k-points): 28 s on 4 vCPUs (AMD EPYC).", "Together these used 6.2 vCPU-hours."]}}